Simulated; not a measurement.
{"formula": "Sc2Pt3Cu3", "space_group": "Pmmm", "property": "electric field gradients and quadrupole couplings", "method": {"name": "r²SCAN", "program": "dft", "known_error": "These runs use's own PAW data, which differ from the ground state's."}, "notes": ["The gradients are for atoms at rest. Vzz is the tensor's principal value of largest size. A coupling is the size of eQVzz/h, for the isotope's tabulated quadrupole moment Q (Stone, IAEA, INDC(NDS)-0833, 2021). A site's number counts its element's sites in the structure's order.", "Spin–orbit coupling is left out, which can move the gradients at and beside Pt. In our tests it moved some heavy elements' by next to nothing, and Bi's in Bi₂Se₃ by over half.", "At Sc, Cu1 and Cu2, a coarser mesh of k-points may change the gradient by up to a quarter, or by 0.04 × 10²¹ V/m² where it is small."], "caution": "Some of these results are doubtful; see the notes after them.", "structure": {"cell": {"a": 3.959, "b": 3.983, "c": 7.548}, "sites": [["Sc", "2q", 0, 0, 0.2476], ["Pt", "1b", 0.5, 0, 0], ["Pt", "1d", 0.5, 0, 0.5], ["Pt", "1e", 0, 0.5, 0], ["Cu", "1g", 0, 0.5, 0.5], ["Cu", "2t", 0.5, 0.5, 0.2534]], "relaxed_in": "r²SCAN", "starting_structure": "a calculated one from the Alexandria database"}, "values": {"sites": {"Sc": {"Vzz_1e21_V_per_m2": 1.99, "asymmetry": 0.88, "isotope": "45Sc", "quadrupole_coupling_size_MHz": 10.6, "highest_NQR_line_MHz": 2.08}, "Pt1": {"Vzz_1e21_V_per_m2": 22.8, "asymmetry": 0.24, "Vzz_axis": "along c"}, "Pt2": {"Vzz_1e21_V_per_m2": -9.64, "asymmetry": 0.55, "Vzz_axis": "along b"}, "Pt3": {"Vzz_1e21_V_per_m2": 21.6, "asymmetry": 0.34, "Vzz_axis": "along c"}, "Cu1": {"Vzz_1e21_V_per_m2": 3.65, "asymmetry": 0.62, "isotope": "63Cu", "quadrupole_coupling_size_MHz": 19.4, "highest_NQR_line_MHz": 10.3}, "Cu2": {"Vzz_1e21_V_per_m2": -2.88, "asymmetry": 0.81, "isotope": "63Cu", "quadrupole_coupling_size_MHz": 15.3, "highest_NQR_line_MHz": 8.44}}}, "ground_state": {"method": "r²SCAN", "program": "dft", "energy_above_hull_meV_per_atom": 80, "magnetic_order": "none"}, "notes_on_the_results": {"notes": ["By Löwdin's projections in the DFT code, Pt1's d orbitals hold 9.04 electrons, and dxy + dx²−y² − (dxz + dyz)/2 − dz² is −0.03, with z along the axis of Vzz; Pt2's d orbitals hold 9.11 electrons, and dxy + dx²−y² − (dxz + dyz)/2 − dz² is −0.02, with z along the axis of Vzz; Pt3's d orbitals hold 9.05 electrons, and dxy + dx²−y² − (dxz + dyz)/2 − dz² is −0.01, with z along the axis of Vzz. These counts move charge from anions to cations, so they compare only between sites with like neighbours, and to about 0.03 electron. A positive imbalance makes Vzz more positive, but uneven p orbitals, which aren't counted, often outweigh it.", "The gradient at Pt1, Pt2 and Pt3 is what is left of large parts that cancel.", "We haven't compared a gradient at Pt1, Pt2 and Pt3 with measurement, so the known error doesn't cover it.", "Where the asymmetry is near 1, Vzz's sign and axis say little."]}, "run_times": {"this_property": ["r²SCAN single point with electric field gradients (8 atoms, 3,366 k-points): 1.8 min on 4 vCPUs (Intel Xeon).", "r²SCAN single point with electric field gradients on a coarser k-mesh as a check (8 atoms, 1,584 k-points): 1.8 min on 4 vCPUs (Intel Xeon).", "r²SCAN single point (8 atoms, 800 k-points): 40 s on 4 vCPUs (Intel Xeon).", "Together these used 17 vCPU-minutes."]}}